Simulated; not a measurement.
{"formula": "Y11Ru4In9", "space_group": "Cmmm", "property": "Mössbauer parameters", "of": {"nucleus": "99Ru"}, "method": {"name": "r²SCAN", "program": "dft", "known_error": "In our tests its isomer shifts missed 11 measured ones by 0.06 mm/s on average, of a range of 1.9."}, "notes": ["The parameters are for atoms at rest. Velocities are for the γ ray of 89.4 keV. The coupling is eQVzz, for the excited level's tabulated quadrupole moment Q of +231 mb (Stone, IAEA, INDC(NDS)-0833, 2021).", "The isomer shift is against Ru metal, from the density at the nucleus by a straight line that is fitted to the measured shifts of 11 sites. Four of those are complex ions, which we calculated in salts of our own choice. We haven't compared this nucleus's calculated couplings with measured ones.", "Spin–orbit coupling is left out, which can move the gradients at and beside In. In our tests it moved some heavy elements' by next to nothing, and Bi's in Bi₂Se₃ by over half."], "values": {"sites": {"Ru": {"isomer_shift_mm_per_s": -0.15, "quadrupole_coupling_mm_per_s": 0.48, "Vzz_1e21_V_per_m2": 6.21, "asymmetry": 0.63, "Vzz_axis": "along c"}}}, "structure": {"cell": {"a": 14.078, "b": 21.164, "c": 3.887}, "sites": [["Y", "2a", 0, 0, 0], ["Y", "4g", 0.301, 0, 0], ["Y", "4i", 0, 0.1652, 0], ["Y", "4i", 0, 0.3663, 0], ["Y", "8p", 0.2469, 0.3346, 0], ["Ru", "8q", 0.139, 0.4068, 0.5], ["In", "2c", 0.5, 0, 0.5], ["In", "8q", 0.1103, 0.261, 0.5], ["In", "8q", 0.1439, 0.074, 0.5]], "relaxed_in": "r²SCAN", "starting_structure": "a calculated one from the Alexandria database"}, "ground_state": {"method": "r²SCAN", "program": "dft", "energy_above_hull_meV_per_atom": 7, "magnetic_order": "none"}, "notes_on_the_results": {"notes": ["By Löwdin's projections, Ru's d orbitals hold 7.59 electrons, and dxy + dx²−y² − (dxz + dyz)/2 − dz² is −0.13, with z along the axis of Vzz. These counts move charge from anions to cations, so they compare only between sites with like neighbours, and to about 0.03 electron. A positive imbalance makes Vzz more positive, but uneven p orbitals, which aren't counted, often outweigh it."]}, "run_times": {"this_property": ["r²SCAN single point with electric field gradients, 2 runs (24 atoms): 25 s (168 k-points) and 45 s (330 k-points) on 16 vCPUs.", "r²SCAN single point (24 atoms, 168 k-points): 31 s on 16 vCPUs (AMD EPYC).", "Together these used 27 vCPU-minutes."]}}